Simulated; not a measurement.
{"formula": "TlNdS2", "space_group": "R-3m", "property": "point defect", "of": {"defect": "Nd on Tl's site"}, "method": {"name": "r²SCAN+rVV10 supercell at one k-point, searched from several starting structures in PBEsol, corrected for its size, and set against HSE06's band edges, with the 4f electrons of Nd held in the core, as many as Nd³⁺ has", "program": "VASP 6.6.1, with our DFT code for the band edges and the permittivity, and pydefect 0.10.1 for the correction", "known_error": "This sort of defect wasn't checked systematically, but donors' levels deeper than 0.1 eV were 0.4 eV from measured ones on average, and anion vacancies' 0.6 eV; any level at which the 4f shell of Nd gains or loses an electron is missing, and so is any charge that needs one; formation energies were 0.5 eV off for Schottky and Frenkel pairs, nearly all in halides, and a like calculation of neutral oxygen vacancies was 0.8 eV off."}, "notes": ["Charges from +2 to 0 were calculated, in a supercell of 48 atoms whose images lie 11.4 Å apart. There, at one mean-value k-point, away from Γ, VASP relaxed nine defect structures with PBEsol, and then, with r²SCAN+rVV10, the best at each charge that the defect held. A relaxation stops, often at its first step in the second functional, once it is predicted to gain under 4 meV more in the first or 8 meV in the second, and that gain is counted. One that runs out of steps may have up to 50 meV left. The size correction (after Kumagai and Oba) uses a static permittivity of 20 to 27 by axis.", "Only the nearest neighbours are listed, so longer bonds may be left out.", "The remaining notes are on the crystal's structure and ground state.", "Nd is calculated as trivalent, with its 4f electrons held in the core, so their moment and levels are left out. Its PAW file is pslibrary's, regenerated with an added f projector that was set by agreement with VASP.", "The gap in r²SCAN+rVV10 is typically 20 to 30% too narrow, by our tests.", "The ground state's values with spin–orbit coupling are our DFT code's without it, plus the changes that VASP finds in r²SCAN, since our DFT code can't add it with our PAW files that hold 4f electrons in the core."], "caution": "Some of these results are doubtful; see the notes after them.", "values": {"host_band_gap_eV": 2.16, "stable_charges": [2, 1, 0], "further_charges_may_be_stable": true, "transition_levels": [{"charges": "+2/+1", "above_valence_band_eV": 2.06, "below_conduction_band_eV": 0.09, "kind": "shallow donor"}, {"charges": "+1/0", "above_valence_band_eV": 2.13, "below_conduction_band_eV": 0.02, "kind": "shallow donor"}], "formation_energy_with_fermi_level_at_valence_band_top_eV": {"+2": -0.77, "+1": 1.29, "0": 3.43}, "formation_energy_with_fermi_level_in_mid_gap_eV": 1.39, "growth_for_these_energies": {"favours_the_defect": "most", "chemical_potentials_from_elements_at_0_K_eV": {"Nd": -4.01, "Tl": 0.0}, "in_equilibrium_with": ["elemental Tl", "solid Nd₂S₃ from the Materials Project"]}, "opposite_growth": {"chemical_potentials_from_elements_at_0_K_eV": {"Nd": -5.76, "Tl": -0.52}, "in_equilibrium_with": ["solid Nd₁₀S₁₉ from the Materials Project", "solid Tl₂S from the Materials Project"], "adds_to_formation_energy_eV": 1.23}}, "structure": {"cell": {"a": 4.145, "c": 22.288}, "sites": [["Tl", "3a", 0, 0, 0], ["Nd", "3b", 0, 0, 0.5], ["S", "6c", 0, 0, 0.2358]], "relaxed_in": "r²SCAN+rVV10", "starting_structure": "a calculated one from the Materials Project"}, "ground_state": {"method": "r²SCAN+rVV10", "program": "our DFT code", "energy_above_hull_meV_per_atom": 0, "magnetic_order_without_4f_moments": "none"}, "notes_on_the_results": {"notes": ["Aligned by the mean electrostatic potential, HSE06's valence-band top lies 0.19 eV below r²SCAN+rVV10's, and its conduction-band bottom 0.20 eV above r²SCAN+rVV10's, whose gap is 1.76 eV with the supercell's settings. These values leave out spin–orbit coupling, which hardly changes the ground state's gap. The 4f electrons of Nd are held in the core, so any band edge, level or trapping that they would bring is left out. Unless it is said below, a deep level stays put while those edges move, so its depth changes by that edge's shift.", "The level (+2/+1) is shallow: no deeper state of its electron was found by a search that began in PBEsol, and a hydrogen-like model with a calculated band mass of 0.82 free-electron masses binds it by roughly 0.093 eV. The level (+1/0) is shallow: no deeper state of its electron was found by a search that began in PBEsol, and a hydrogen-like model with a calculated band mass of 0.82 free-electron masses binds it by roughly 0.023 eV.", "At a charge of +2, it has 6 S at 2.95 Å, where Tl had 6 S at 3.23 Å.", "No run was made at a negative charge, since the search stops where PBEsol shows no level of the defect's own for more electrons, so such a state isn't ruled out.", "With the Fermi level less than 0.39 eV above the valence-band top its energy is below zero, so it would form until it had pushed the Fermi level back."]}, "run_times": {"this_property": ["Our DFT code, r²SCAN single point, 2 runs (4 atoms): 5 s (100 k-points) and 6 s (392 k-points) on 4 vCPUs (AMD EPYC).", "Our DFT code, r²SCAN single point with band energies, 3 runs (4 atoms): from 6 s (100 k-points, bands at 42 k-points) to 8 s (100 k-points, bands at 68 k-points) on 4 vCPUs (AMD EPYC), summing to 20 s.", "Our DFT code, HSE06 single point with band energies, 2 runs (4 atoms, 100 k-points): 2.1 min (bands at 1 k-point) and 2.5 min (bands at 3 k-points) on 16 vCPUs (AMD EPYC).", "Our DFT code, r²SCAN DFPT Γ-point phonons, permittivity and Born charges with their ground state (4 atoms, 196 k-points, 256-point k-mesh for the field's response in a reduced basis, 1,920-point k-mesh for the sum of the electric susceptibility): 4.1 min on 4 vCPUs (AMD EPYC).", "pydefect, finite-size charge corrections, 7 runs: 2 to 3 s each on 4 vCPUs (AMD EPYC), summing to 16 s.", "Its runs, timed or not, include those on the perfect crystal, and any on an element, but not those behind its hull of competing phases."]}}